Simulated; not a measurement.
{"formula": "BaEuCl2F2", "space_group": "P4mm", "property": "magnetic ground state among collinear orders", "method": {"name": "r²SCAN", "program": "dft", "known_error": "On compounds whose moments are Eu's in our tests, it told rightly whether a magnet has a net moment or is an antiferromagnet in 40 of 65, gave a net moment to 25 of the 51 antiferromagnets, and gave moments to all 6 that have no magnetic order. Its competing phases and elements may have used any of our builds. Put on one zero, their energies agreed within 0.13 meV per atom in nine of ten, but about one magnetic run in fifty ended in another state."}, "notes": ["The moments are spins alone, and a site's is that within a sphere whose radius is about 0.4 of its atom's shortest bond.", "r²SCAN can make the volume of a compound of divalent Eu 5% too small.", "r²SCAN puts europium's filled 4f states too high, so the real gap may be much wider than r²SCAN's."], "caution": "Some of these results are doubtful; see the notes after them.", "structure": {"cell": {"a": 4.249, "c": 7.12}, "sites": [["Ba", "1a", 0, 0, 0], ["Eu", "1b", 0.5, 0.5, 0.4091], ["Cl", "1a", 0, 0, 0.5498], ["Cl", "1b", 0.5, 0.5, 0.8401], ["F", "2c", 0.5, 0, 0.2173]], "relaxed_in": "r²SCAN", "starting_structure": "a calculated one from the Open Quantum Materials Database"}, "values": {"magnetic_order": "ferromagnetic", "kind_of_order_is_decided_in_this_method": false, "net_moment_μB_per_formula_unit": 7.0, "magnetisation_T": 0.63, "site_moments_μB": {"Eu": 6.79}, "list_of_orders": [{"order": "parallel spins", "energy_meV_per_magnetic_atom": 0}, {"order": "spins opposed in none of the Eu–Eu pairs at 4.25 Å, none at 6.01 Å and all at 7.12 Å", "energy_meV_per_magnetic_atom": 0.2}, {"order": "spins opposed in all of the Eu–Eu pairs at 4.25 Å, none at 6.01 Å and none at 7.12 Å", "energy_meV_per_magnetic_atom": 0.6}, {"order": "spins opposed in all of the Eu–Eu pairs at 4.25 Å, none at 6.01 Å and all at 7.12 Å", "energy_meV_per_magnetic_atom": 0.7}, {"order": "spins opposed in half of the Eu–Eu pairs at 4.25 Å, all at 6.01 Å and none at 7.12 Å", "energy_meV_per_magnetic_atom": 0.8}]}, "ground_state": {"method": "r²SCAN", "program": "dft", "energy_above_hull_meV_per_atom": 18}, "notes_on_the_results": {"notes": ["By their coarse meshes of k-points, the list's energies can be several meV off.", "The magnetic order is undecided, since the lowest states are too close to rank with confidence. One of them has opposed spins and no net moment, and the values are for another. The pairs that Cl bridges at over 140° are Eu–Cl–Eu at 6.01 Å (143°).", "This is the lowest state found from six collinear starts. The list's distances and energies, per Eu, are from rougher runs with fewer k-points, on the structure relaxed from parallel spins. With the full k-points, and relaxed only where that promised a gain, the best other state lies 0.2 meV per Eu higher. In the rougher runs, an opposed order at +0.7 meV per Eu has a gap in r²SCAN that is 0.08 eV wider than parallel spins'. The list leaves out further states, from +1.0 up."]}}